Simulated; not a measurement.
{"reaction": "[Sb(OH)₃] + H₃PO₄ + H₂O ⇌ [Sb(H₂PO₄)(OH)₂(H₂O)₂]", "what": "Exchange of hydroxide, oxide or water for H₃PO₄, to give Sb(III) with 1 × phosphate, at a net charge of 0", "ligand": {"name": "phosphate", "as_a_neutral_molecule": "H₃PO₄", "SMILES_without_its_movable_protons,_and_with_its_donors_numbered": "[O-:1]P([O-:2])([O-:3])=[O:4]"}, "about": "An equilibrium in water at 25 °C and infinite dilution, of the sort that decides what wet etches, cleans and polishes dissolve and keep in solution. A complex here has one central atom, and is given in its lowest form found, with whatever number of bound waters that has. Ions and ligands are crossed to fill series, so many of these species would really precipitate, polymerise or react further, or form too slowly to be seen, and none of that is considered.", "series": ["Exchange of hydroxide, oxide or water for H₃PO₄, to give M(III) with 1 × phosphate, at a net charge of 0", "Exchange of hydroxide, oxide or water for L, with a charge of 0, to give Sb(III) with 1 × L, at a net charge of 0", "Exchange of hydroxide, oxide or water for H₃PO₄, to give Sb(III) with n × phosphate, at a net charge of 0", "Exchange of hydroxide, oxide or water for H₃PO₄, to give Sb(III) with 1 × phosphate, at a net charge of q"], "method": {"solvent": "There are two models of the water, both inside a continuum. The fuller one gives each solute 12 explicit outer waters, beyond any that are bound to its centre. The other has no outer waters. The continuum has no hydrogen bonds, and hydrates small or highly charged ions too weakly, so without outer waters a reaction that neutralises charge is often too favourable by many powers of ten.", "structures": "The learned potential OrbMol-v2, with a cheap continuum and corrections from DFT, searched the number of bound waters, the donors, the protons' places, the shape and the conformation. The lowest forms were then relaxed in B3LYP-D4 by PySCF, in C-PCM water with SMD's radii, with def2-SVP on H to F, def2-TZVP on heavier atoms (less the main groups' f functions), and diffuse functions on N, chalcogens and halogens. They were ranked by their free energy in ωB97M-V, the main method, less 8 kJ/mol for each bound water, which is our estimate of its gain from outer waters. The lowest was given outer waters, as were any close second and any likely form with one or two more bound waters, which may last only among outer ones. The lowest of those was then taken, by that method and the potential's vibrations, or by DFT's own where those were in doubt. It's used in every method. The model with no outer waters uses the form from which that cluster was begun, which needn't be its own lowest. Except under its clusters, a species is described below as it is with no outer waters.", "outer_waters": "The learned potential searched about 250 arrangements of the outer waters on that form, and B3LYP-D4 relaxed the whole of the likeliest cluster in which the solute keeps its protons and ligands. Its vibrations are from one-sided differences of DFT's forces, less the potential's estimate of their anharmonic error. A solute X has the chemical potential of X(H₂O)₁₂, less that of (H₂O)₁₂ at a twelfth of the liquid's concentration. One minimum so stands for the liquid's many arrangements. Bound waters may come off as it relaxes, which leaves more than 12 outer ones, and those further ones are subtracted at water's own chemical potential. The solute's conformation isn't searched again among the waters, so it may keep an inner hydrogen bond that they would really open. A free ligand, or an ion with only water's ligands, usually has the mean of two or three independent searches. Any CCSD(T) value with outer waters is ωB97M-V's, plus what CCSD(T) changes in the reaction without them, in which each proton is for this counted as H₃O⁺ less H₂O. There is none if a species has another form among the waters.", "free_energies": "All methods share the terms for nuclear motion: a rigid rotor with B3LYP-D4's unscaled harmonic vibrations, from differences of its forces, with Grimme's free-rotor entropy for modes under about 100 cm⁻¹. Small imaginary wavenumbers, which waters' nearly free turns often give, count as real. The terms include the spin's multiplicity and the symmetry number, which for a complex and its clusters is that of its donors on the nearest ideal polyhedron, halved if it's chiral and its ligand isn't. A linear complex has the whole molecule's, if that is larger. Other forms, conformers and orbital degeneracy aren't counted. Solutes are at 1 mol/L, and water is the pure liquid.", "energies": "Final energies are single points by PySCF, in the def2-TZVPD basis with density fitting, in SMD's continuum of water at 25 °C, with SMD18's radii for Br and I and at least 2 Å for each metal. Elements past Kr have def2's scalar-relativistic core potentials, and there is no other relativity, no spin–orbit coupling and no counterpoise correction. The second continuum is C-PCM, with 1.2 times the van der Waals radii (1.32 Å for H, and at least 2.4 Å for metals) and no surface tensions. The values in a vacuum are on the same structures. There most ions with two or more negative charges don't bind their last electrons, which only the basis holds in. CCSD(T) is a composite estimate of its basis limit in a vacuum, with ωB97M-V's solvation energy added: Hartree–Fock in quadruple zeta, MP2's correlation extrapolated from triple and quadruple zeta (both by PySCF), and Psi4's DLPNO-CCSD(T) less its local MP2 in triple zeta, with its normal cut-offs, but for a tight one on pairs and looser ones on triples. The bases are jun-cc-pV(n+d)Z for H, B to F and Al to Cl, cc-pwCVnZ for the d block, and aug-cc-pwCVnZ less its highest diffuse shell for the heavier p block, with core potentials from Cu on. The d block's outer cores and the heavier p block's d shells are correlated, and other cores are frozen. On 14 small reactions of ours, the local approximation was 0.014 eV (0.6% of their mean size) from canonical CCSD(T) on average, and at most 0.04 eV (3%), and bound every complex a little too weakly.", "water": "With outer waters, a water molecule's chemical potential is the step from (H₂O)₁₂ to (H₂O)₁₃, by the means of about 16 searches of each. Without them, it's that of one molecule in the continuum, at 55.34 mol/L.", "properties": "Charges, spins and Wiberg's bond orders are of ωB97M-V's orbitals in SMD, in intrinsic atomic orbitals that are built on the free atoms' Hartree–Fock orbitals. The frontier levels are that calculation's too, where the lowest empty one is often a diffuse state, and the dipole is about the centre of mass.", "tests": "Of 464 species that were searched again with twice the starts, 13 came out over 14 kJ/mol lower with outer waters, which is 2.5 powers of ten in a constant, and 13 as much higher. The largest fall was 25 kJ/mol. Of 925 searches of outer waters on ions that had several, 1 ended over 25 kJ/mol above their middle one, or the lower of two. Such a stray is left out, but wouldn't be noticed in a complex with a ligand, which nearly always has only one. In 189 reactions with no outer waters, ωB97M-V/def2-QZVPPD was 2.9 kJ/mol from the main method on average (4.2% of their free energies' mean size). In 189 reactions with no outer waters, ωB97M-V by Psi4 was 0.9 kJ/mol from the main method on average (1.3% of their free energies' mean size).", "runs": "The runs below include those on rival forms, whose warnings needn't apply to the forms that are used."}, "results": [{"model": "with 12 outer waters", "equation": "[Sb(OH)₃] + H₃PO₄ + H₂O ⇌ [Sb(H₂PO₄)(OH)₂(H₂O)₂]", "known_error": "We found too few measured constants of this sort to check it. As a rough guide, this is the check of our binding constants. Against 553 binding constants that were measured, or follow from measured constants, ωB97M-V's values with 12 outer waters were 2.5 powers of ten off on average (50% of their mean size), with a mean error of +1.8.", "scatter": "Independent searches of one solute's outer waters scatter by about 6 kJ/mol, which here is a standard deviation of about 1.4 in the value.", "log₁₀ K of exchange": {"ωB97M-V": 0.2, "PBE0-D3(BJ)": -2.9, "r²SCAN-D4": -3.6, "CCSD(T)": -1.6}, "agreement": "The 4 methods differ in sign, and span 3.8. They share the structures and the model of the water, whose errors aren't in that spread."}, {"model": "with no outer waters", "equation": "[Sb(OH)₃] + H₃PO₄ + H₂O ⇌ [Sb(H₂PO₄)(OH)₂(H₂O)₂]", "known_error": "We found too few measured constants of this sort to check it. As a rough guide, this is the check of our binding constants. Against 553 binding constants that were measured, or follow from measured constants, ωB97M-V's values with no outer waters were 9.3 powers of ten off on average (185% of their mean size), with a mean error of +9.3.", "log₁₀ K of exchange": {"ωB97M-V": 1.5, "PBE0-D3(BJ)": 2.0, "r²SCAN-D4": 2.1, "LC-ωPBE-D3(BJ)": 1.2, "CCSD(T)": -0.4}, "agreement": "The 5 methods differ in sign, and span 2.5, or 167% of ωB97M-V's value. They share the structures and the model of the water, whose errors aren't in that spread.", "in_another_continuum": {"ωB97M-V in C-PCM": 3.4}}], "free_energy's_parts_kJ_per_mol": {"ωB97M-V energy in a vacuum": -73.4, "ωB97M-V SMD solvation": -12.5, "B3LYP-D4 nuclear motion, with spin and symmetry": 77.5, "total with no outer waters": -8.5, "ωB97M-V change to the model with outer waters": 7.2, "total with 12 outer waters": -1.3}, "species": [{"species": "[Sb(OH)₃]", "spin": "singlet", "coordination_number": 3, "shape": "trigonal pyramidal", "bonds_to_the_centre": [{"donor": "OH", "B3LYP-D4_lengths_Å": [2.009, 2.013, 2.023], "ωB97M-V_bond_orders": [0.71, 0.71, 0.69]}], "ωB97M-V_charges_e": {"Sb": 1.64, "OH, on average": -0.55}, "most_positive_proton": {"on": "O", "ωB97M-V_charge_e": 0.399, "B3LYP-D4_bond_length_Å": 0.972}, "ωB97M-V_levels_eV": {"highest filled": -9.893, "lowest empty": 0.822}, "ωB97M-V_dipole_D": 8.41, "ωB97M-V_SMD_solvation_energy_kJ_per_mol": -112.7, "CCSD_T1_diagnostic": 0.017, "B3LYP-D4_zero_point_energy_kJ_per_mol": 98.9, "B3LYP-D4_symmetric_stretch_of_the_bonds_to_the_centre_cm⁻¹": 568, "symmetry_number": 3, "searched": {"relaxations by the learned potential": 264, "constitutions ranked by DFT": 8, "forms that DFT began to relax": 7}, "other_forms": [{"form": "[Sb(OH)₃(H₂O)]", "spin": "singlet", "shape": "seesaw", "donors": {"OH": 3, "H₂O": 1}, "free_energy_above_it_with_no_outer_waters_kJ_per_mol": {"ωB97M-V": 10.8, "PBE0-D3(BJ)": 11.5, "r²SCAN-D4": 9.5, "LC-ωPBE-D3(BJ)": 12.9}}], "forms_compared_with_outer_waters": {"about": "Each is from its own search, and as DFT left it. Their free energies are by ωB97M-V and the learned potential's vibrations, and are unsure by about 10 kJ/mol. ", "forms": [{"form": "[Sb(OH)₃]", "spin": "singlet", "shape": "trigonal pyramidal", "donors": {"OH": 3}, "free_energy_kJ_per_mol": 0}, {"form": "[Sb(OH)₃(H₂O)]", "spin": "singlet", "shape": "seesaw", "donors": {"OH": 3, "H₂O": 1}, "free_energy_kJ_per_mol": 4}]}, "its_clusters_with_outer_waters": [{"hydrogen_bonds_given_to_the_outer_waters": 3, "hydrogen_bonds_taken_from_them": 4, "ωB97M-V_charge_on_them_e": -0.1, "B3LYP-D4_bonds_to_the_centre_Å": {"OH": [2.003, 2.014, 2.031]}, "ωB97M-V_chemical_potential_less_that_with_no_outer_waters_kJ_per_mol": 12.0}, {"hydrogen_bonds_given_to_the_outer_waters": 3, "hydrogen_bonds_taken_from_them": 4, "ωB97M-V_charge_on_them_e": -0.09, "B3LYP-D4_bonds_to_the_centre_Å": {"OH": [2.003, 2.004, 2.029]}, "ωB97M-V_chemical_potential_less_that_with_no_outer_waters_kJ_per_mol": 17.4}]}, {"species": "H₃PO₄", "spin": "singlet", "the_ligands'_movable_protons_are_on": {"phosphoryl O": 3}, "most_positive_proton": {"on": "O", "ωB97M-V_charge_e": 0.447, "B3LYP-D4_bond_length_Å": 0.974}, "ωB97M-V_most_negative_donor's_charge_e": -1.07, "ωB97M-V_levels_eV": {"highest filled": -11.411, "lowest empty": 0.732}, "ωB97M-V_dipole_D": 5.22, "ωB97M-V_SMD_solvation_energy_kJ_per_mol": -77.8, "CCSD_T1_diagnostic": 0.0125, "B3LYP-D4_zero_point_energy_kJ_per_mol": 125.3, "symmetry_number": 1, "searched": {"relaxations by the learned potential": 176, "constitutions ranked by DFT": 1, "forms that DFT began to relax": 5}, "its_clusters_with_outer_waters": [{"hydrogen_bonds_given_to_the_outer_waters": 3, "hydrogen_bonds_taken_from_them": 3, "ωB97M-V_charge_on_them_e": 0.23, "ωB97M-V_chemical_potential_less_that_with_no_outer_waters_kJ_per_mol": -22.8}, {"hydrogen_bonds_given_to_the_outer_waters": 3, "hydrogen_bonds_taken_from_them": 5, "ωB97M-V_charge_on_them_e": 0.2, "ωB97M-V_chemical_potential_less_that_with_no_outer_waters_kJ_per_mol": -31.6}, {"hydrogen_bonds_given_to_the_outer_waters": 3, "hydrogen_bonds_taken_from_them": 4, "ωB97M-V_charge_on_them_e": 0.23, "ωB97M-V_chemical_potential_less_that_with_no_outer_waters_kJ_per_mol": -32.0}]}, {"species": "[Sb(H₂PO₄)(OH)₂(H₂O)₂]", "spin": "singlet", "coordination_number": 5, "shape": "irregular, and nearest to square pyramidal", "opposite_each_other": ["H₂O and OH", "H₂O and phosphoryl O of H₂PO₄"], "bonds_to_the_centre": [{"donor": "phosphoryl O of H₂PO₄", "B3LYP-D4_lengths_Å": [2.138], "ωB97M-V_bond_orders": [0.48]}, {"donor": "OH", "B3LYP-D4_lengths_Å": [2.039, 2.051], "ωB97M-V_bond_orders": [0.66, 0.64]}, {"donor": "H₂O", "B3LYP-D4_lengths_Å": [2.575, 2.75], "ωB97M-V_bond_orders": [0.18, 0.12]}], "ωB97M-V_charges_e": {"Sb": 1.65, "H₂PO₄": -0.88, "OH, on average": -0.48, "H₂O, on average": 0.09}, "the_ligands'_movable_protons_are_on": {"phosphoryl O": 2}, "most_positive_proton": {"on": "O", "ωB97M-V_charge_e": 0.428, "B3LYP-D4_bond_length_Å": 0.972}, "ωB97M-V_levels_eV": {"highest filled": -10.172, "lowest empty": 0.688}, "ωB97M-V_dipole_D": 23.83, "ωB97M-V_SMD_solvation_energy_kJ_per_mol": -233.8, "CCSD_T1_diagnostic": 0.0143, "B3LYP-D4_zero_point_energy_kJ_per_mol": 294.6, "symmetry_number": 0.5, "searched": {"relaxations by the learned potential": 660, "constitutions ranked by DFT": 55, "forms that DFT began to relax": 20}, "other_forms": [{"form": "[Sb(H₂PO₄)(OH)₂(H₂O)]", "spin": "singlet", "shape": "seesaw", "donors": {"phosphoryl O of H₂PO₄": 1, "OH": 2, "H₂O": 1}, "the_ligands'_movable_protons_are_on": {"phosphoryl O": 2}, "free_energy_above_it_with_no_outer_waters_kJ_per_mol": {"ωB97M-V": -3.9, "PBE0-D3(BJ)": -4.0, "r²SCAN-D4": -2.0, "LC-ωPBE-D3(BJ)": -6.1}}, {"form": "[Sb(H₂PO₄)(OH)₂]", "spin": "singlet", "shape": "trigonal pyramidal", "donors": {"phosphoryl O of H₂PO₄": 1, "OH": 2}, "the_ligands'_movable_protons_are_on": {"phosphoryl O": 2}, "free_energy_above_it_with_no_outer_waters_kJ_per_mol": {"ωB97M-V": -6.4, "PBE0-D3(BJ)": -6.3, "r²SCAN-D4": -1.2, "LC-ωPBE-D3(BJ)": -10.6}}], "B3LYP-D4_harmonic_wavenumbers_cm⁻¹": "12 51 60 73 78 100 129 148 163 165 188 217 220 239 264 273 300 342 366 373 377 387 448 480 487 488 513 530 772 792 849 893 900 910 943 1198 1261 1318 1565 1573 3028 3080 3742 3758 3761 3780 3822 3837", "B3LYP-D4_atoms_Å": "Sb 0.000 0.000 0.000; O 0.319 0.299 -2.093; P 1.321 1.272 -2.771; O 1.033 2.710 -2.149; O 2.765 0.838 -2.264; O 1.282 1.332 -4.248; O 0.222 2.008 0.274; O 2.044 -0.161 0.044; O -2.414 0.941 -0.920; O 0.329 0.048 2.553; H 2.423 0.075 0.906; H 2.703 0.466 -1.330; H -0.629 2.420 0.499; H -0.416 -0.383 3.004; H 0.321 0.965 2.874; H -2.974 1.247 -0.188; H 0.738 2.633 -1.192; H -2.250 1.738 -1.450", "forms_compared_with_outer_waters": {"about": "Each is from its own search, and as DFT left it. Their free energies are by ωB97M-V and the learned potential's vibrations, and are unsure by about 10 kJ/mol. ", "forms": [{"form": "[Sb(H₂PO₄)(OH)₂(H₂O)₂]", "spin": "singlet", "shape": "square pyramidal", "donors": {"phosphoryl O of H₂PO₄": 1, "OH": 2, "H₂O": 2}, "the_ligands'_movable_protons_are_on": {"phosphoryl O": 2}, "free_energy_kJ_per_mol": 0}, {"form": "[Sb(H₂PO₄)(OH)₂(H₂O)]", "spin": "singlet", "shape": "seesaw", "donors": {"phosphoryl O of H₂PO₄": 1, "OH": 2, "H₂O": 1}, "the_ligands'_movable_protons_are_on": {"phosphoryl O": 2}, "free_energy_kJ_per_mol": 0}]}, "its_clusters_with_outer_waters": [{"hydrogen_bonds_given_to_the_outer_waters": 6, "hydrogen_bonds_taken_from_them": 6, "ωB97M-V_charge_on_them_e": 0.07, "B3LYP-D4_bonds_to_the_centre_Å": {"phosphoryl O of H₂PO₄": [2.179], "OH": [2.046, 2.05], "H₂O": [2.511, 2.768]}, "ωB97M-V_chemical_potential_less_that_with_no_outer_waters_kJ_per_mol": 2.1}], "the_first_cluster's_B3LYP-D4_atoms_Å": "Sb 0.000 0.000 0.000; O 0.938 0.431 -1.919; P 2.185 1.309 -2.130; O 1.876 2.720 -1.461; O 3.348 0.651 -1.274; O 2.615 1.506 -3.542; O 0.308 1.977 0.446; O 1.931 -0.425 0.527; O -2.075 1.134 -1.439; O -0.520 -0.030 2.456; H 2.176 -0.289 1.478; H 2.920 0.165 -0.466; H -0.564 2.457 0.492; H -0.124 -0.846 2.865; H -0.018 0.719 2.857; H -2.258 1.893 -0.844; H 1.274 2.588 -0.647; H -1.782 1.539 -2.293; O -2.183 2.996 0.607; H -2.577 2.456 1.333; H -2.451 3.933 0.748; O 5.071 2.243 0.291; H 4.481 1.752 -0.321; H 4.571 3.039 0.526; O 5.369 0.567 2.456; H 5.886 1.033 3.130; H 5.290 1.205 1.702; O -2.911 5.639 0.960; H -3.540 5.936 0.283; H -2.161 6.249 0.877; O 0.569 1.016 -5.330; H 1.352 1.194 -4.758; H 0.749 1.488 -6.156; O 2.791 -0.040 3.111; H 2.326 0.815 3.238; H 3.742 0.182 2.946; O -1.359 2.346 -3.804; H -0.714 1.854 -4.363; H -0.861 3.140 -3.502; O 0.953 -2.054 3.484; H 1.732 -1.452 3.461; H 0.823 -2.271 4.420; O -3.056 1.127 2.429; H -3.289 1.404 3.327; H -2.212 0.630 2.527; O 4.903 0.316 -4.535; H 4.094 0.731 -4.156; H 5.454 0.117 -3.764; O 0.175 4.489 -2.876; H 0.819 3.944 -2.378; H -0.291 5.003 -2.199; O 1.097 2.130 3.020; H 0.898 2.254 2.057; H 0.846 2.951 3.468"}], "run_times": ["a search by a learned potential (OrbMol-v2, with a cheap continuum), with single points by B3LYP-D4 in C-PCM water in PySCF, 3 runs (3 to 10 atoms): 18 to 69 s each on 8 vCPUs (AMD EPYC).", "relaxation of the likeliest forms by B3LYP-D4 in C-PCM water, in PySCF, 4 runs (3 to 13 atoms): 17 to 179 s each on 4 vCPUs (AMD EPYC, Intel Xeon).", "a search by a learned potential (OrbMol-v2, with a cheap continuum), with single points and forces by B3LYP-D4 in C-PCM water in PySCF (13 atoms): 109 s on 8 vCPUs (AMD EPYC).", "vibrations by B3LYP-D4 in C-PCM water, in PySCF, 4 runs (3 to 10 atoms): 5 to 132 s each on 4 vCPUs (AMD EPYC).", "def2-TZVPD single points in PySCF, in four functionals in SMD water, and in ωB97M-V also in C-PCM and a vacuum, 18 runs (3 to 18 atoms): 11 to 646 s each on 4 vCPUs (AMD EPYC, Intel Xeon).", "a search for forms with more bound waters by a learned potential (OrbMol-v2, with a cheap continuum), with single points by B3LYP-D4 in C-PCM water in PySCF (13 atoms): 38 s on 8 vCPUs (AMD EPYC).", "a search of outer waters by a learned potential (OrbMol-v2, with a cheap continuum), 9 runs (43 to 54 atoms): 504 to 991 s each on 32 vCPUs (AMD EPYC, Intel Xeon).", "relaxation with outer waters by B3LYP-D4 in C-PCM water, in PySCF, 9 runs (43 to 54 atoms): 337 to 1,199 s each on 16 vCPUs (AMD EPYC, Intel Xeon).", "def2-TZVPD single points in PySCF, in three functionals in SMD water, 8 runs (43 to 51 atoms): 518 to 886 s each on 16 vCPUs (AMD EPYC, Intel Xeon).", "vibrations with outer waters by B3LYP-D4 in C-PCM water, in PySCF, 8 runs (43 to 54 atoms): 1,460 to 2,026 s each on 32 vCPUs (AMD EPYC, Intel Xeon).", "a search by a learned potential (OrbMol-v2, with a cheap continuum), with single points by B3LYP-D4 in C-PCM water in PySCF (18 atoms): 188 s on 16 vCPUs (AMD EPYC).", "relaxation of the likeliest forms by B3LYP-D4 in C-PCM water, in PySCF, 3 runs (15 to 18 atoms): 326 to 598 s each on 8 vCPUs (AMD EPYC).", "a search by a learned potential (OrbMol-v2, with a cheap continuum), with single points and forces by B3LYP-D4 in C-PCM water in PySCF, 2 runs (15 to 18 atoms): 172 to 261 s each on 16 vCPUs (AMD EPYC, Intel Xeon).", "vibrations by B3LYP-D4 in C-PCM water, in PySCF, 3 runs (12 to 18 atoms): 113 to 368 s each on 16 vCPUs (AMD EPYC, Intel Xeon).", "def2-TZVPD single points in PySCF, in three functionals in SMD water (54 atoms): 718 s on 32 vCPUs (AMD EPYC)."]}